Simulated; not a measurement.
{"series": "Loss of a proton from Ce(IV) with 1 × oxalate, at a net charge of q", "what_changes": "the net charge q, by protons", "about": "These values are gathered from the members' own records, and the series may have further members that aren't given here. A pair of members is compared in the methods that have both. The methods disagree on it if two put it in opposite orders, each by more than any stated margin, and it's otherwise too close to tell if one is within that margin. Signs are counted likewise. A percentage is null where the mean size is within the margin. Agreement between methods doesn't show that they're right.", "quantities": [{"quantity": "pKa, with 12 outer waters", "methods_and_checks": ["Single points in def2-TZVPD and SMD water, with any CCSD(T) in a local approximation (DLPNO) and near its basis limit, on B3LYP-D4's structures and vibrations of the lowest forms that a learned potential proposed, at 25 °C. Any CCSD(T) has ωB97M-V's outer waters. All methods share their arrangements, which scatter by about 6 kJ/mol a solute, so small differences between members may be chance. Against 183 pKa values of complexes and oxoacids that were measured, or follow from measured constants, ωB97M-V's values with 12 outer waters were 1.6 powers of ten off on average (26% of their mean size), with a mean error of −0.3. The other methods' average misses were: PBE0-D3(BJ) 2.2, r²SCAN-D4 2.6, CCSD(T) 2.1 (on 81). Between like-charged cases that differ only in the ion or the ligand, the 1548 changes were off by 55% of their measured mean size, and 90% of the 1221 of a power of ten or more had the right sign. Within one oxidation state, the 563 changes were off by 80% of their measured mean size, and 85% of the 362 of a power of ten or more had the right sign. The check of ωB97M-V, whose marks were 2 powers of ten, 50% and 85%, was missed. "], "members": [{"member": "q = +3", "note": "[Ce(C₂HO₄)(H₂O)₈]³⁺ ⇌ [Ce(C₂O₄)(H₂O)₆]²⁺ + 2 H₂O + H⁺.", "ωB97M-V": -7.2, "PBE0-D3(BJ)": -10.9, "r²SCAN-D4": -9.2}, {"member": "q = +2", "note": "[Ce(C₂O₄)(H₂O)₆]²⁺ ⇌ [Ce(C₂O₄)(OH)(H₂O)₅]⁺ + H⁺.", "ωB97M-V": 5.7, "PBE0-D3(BJ)": 5.2, "r²SCAN-D4": 5.2}], "agreement": {"margin": 0.5, "all methods": {"on_each_member's_sign": {"agree": 2, "disagree": 0}, "on_each_pair's_order": {"agree": 1, "disagree": 0}}, "PBE0-D3(BJ) against ωB97M-V": {"on_each_member's_sign": {"agree": 2, "disagree": 0}, "on_each_pair's_order": {"agree": 1, "disagree": 0}, "mean_difference": -2.1, "mean_absolute_difference_as_percent_of_the_mean_size": 32.6, "mean_absolute_difference_in_changes_between_members_as_percent_of_their_mean_size": 24.8}, "r²SCAN-D4 against ωB97M-V": {"on_each_member's_sign": {"agree": 2, "disagree": 0}, "on_each_pair's_order": {"agree": 1, "disagree": 0}, "mean_difference": -1.25, "mean_absolute_difference_as_percent_of_the_mean_size": 19.4, "mean_absolute_difference_in_changes_between_members_as_percent_of_their_mean_size": 11.6}}}, {"quantity": "pKa, with no outer waters", "methods_and_checks": ["Single points in def2-TZVPD and SMD water, with any CCSD(T) in a local approximation (DLPNO) and near its basis limit, on B3LYP-D4's structures and vibrations of the lowest forms that a learned potential proposed, at 25 °C. Each species' form was chosen by ωB97M-V, allowing for outer waters, and so needn't be its lowest without them, or in another method. Against 184 pKa values of complexes and oxoacids that were measured, or follow from measured constants, ωB97M-V's values with no outer waters were 3.7 powers of ten off on average (61% of their mean size), with a mean error of −1.6. The other methods' average misses were: PBE0-D3(BJ) 3.7, r²SCAN-D4 3.6, LC-ωPBE-D3(BJ) 3.8, CCSD(T) 4.3 (on 98). Between like-charged cases that differ only in the ion or the ligand, the 1583 changes were off by 91% of their measured mean size, and 87% of the 1256 of a power of ten or more had the right sign. Within one oxidation state, the 564 changes were off by 118% of their measured mean size, and 85% of the 363 of a power of ten or more had the right sign. The check of ωB97M-V, whose marks were 2 powers of ten, 50% and 85%, was missed. "], "members": [{"member": "q = +3", "note": "[Ce(C₂HO₄)(H₂O)₈]³⁺ ⇌ [Ce(C₂O₄)(H₂O)₆]²⁺ + 2 H₂O + H⁺.", "ωB97M-V": -13.4, "PBE0-D3(BJ)": -12.6, "r²SCAN-D4": -12.5, "LC-ωPBE-D3(BJ)": -13.1}, {"member": "q = +2", "note": "[Ce(C₂O₄)(H₂O)₆]²⁺ ⇌ [Ce(C₂O₄)(OH)(H₂O)₅]⁺ + H⁺.", "ωB97M-V": -4.0, "PBE0-D3(BJ)": -1.2, "r²SCAN-D4": -1.8, "LC-ωPBE-D3(BJ)": -2.0}], "agreement": {"margin": 0.5, "all methods": {"on_each_member's_sign": {"agree": 2, "disagree": 0}, "on_each_pair's_order": {"agree": 1, "disagree": 0}}, "PBE0-D3(BJ) against ωB97M-V": {"on_each_member's_sign": {"agree": 2, "disagree": 0}, "on_each_pair's_order": {"agree": 1, "disagree": 0}, "mean_difference": 1.8, "mean_absolute_difference_as_percent_of_the_mean_size": 20.7, "mean_absolute_difference_in_changes_between_members_as_percent_of_their_mean_size": 21.3}, "r²SCAN-D4 against ωB97M-V": {"on_each_member's_sign": {"agree": 2, "disagree": 0}, "on_each_pair's_order": {"agree": 1, "disagree": 0}, "mean_difference": 1.55, "mean_absolute_difference_as_percent_of_the_mean_size": 17.8, "mean_absolute_difference_in_changes_between_members_as_percent_of_their_mean_size": 13.8}, "LC-ωPBE-D3(BJ) against ωB97M-V": {"on_each_member's_sign": {"agree": 2, "disagree": 0}, "on_each_pair's_order": {"agree": 1, "disagree": 0}, "mean_difference": 1.15, "mean_absolute_difference_as_percent_of_the_mean_size": 13.2, "mean_absolute_difference_in_changes_between_members_as_percent_of_their_mean_size": 18.1}}}]}